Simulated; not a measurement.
{"formula": "Ag4Zn2Al3", "space_group": "C2/m", "property": "electric field gradients and quadrupole couplings", "method": {"name": "r²SCAN", "program": "dft", "known_error": "In our tests on 74 crystals, 83 quadrupole couplings of various elements lay typically 10% from the measured ones, and within 25% four times in five, though small ones can be far off."}, "notes": ["The gradients are for atoms at rest. Vzz is the tensor's principal value of largest size. A coupling is the size of eQVzz/h, for the isotope's tabulated quadrupole moment Q (Stone, IAEA, INDC(NDS)-0833, 2021). A site's number counts its element's sites in the structure's order."], "caution": "Some of these results are doubtful; see the notes after them.", "values": {"sites": {"Ag1": {"Vzz_1e21_V_per_m2": -2.83, "asymmetry": 0.48}, "Ag2": {"Vzz_1e21_V_per_m2": 1.86, "asymmetry": 0.42}, "Zn": {"Vzz_1e21_V_per_m2": 1.85, "asymmetry": 0.51, "isotope": "67Zn", "quadrupole_coupling_size_MHz": 5.46, "highest_NQR_line_MHz": 1.56}, "Al1": {"Vzz_1e21_V_per_m2": -1.73, "asymmetry": 0.09, "Vzz_axis": "at 35° to its shortest bond (to Ag)", "isotope": "27Al", "quadrupole_coupling_size_MHz": 6.15, "highest_NQR_line_MHz": 1.84}, "Al2": {"Vzz_1e21_V_per_m2": 0.74, "asymmetry": 0.18, "Vzz_axis": "along b", "isotope": "27Al", "quadrupole_coupling_size_MHz": 2.64, "highest_NQR_line_MHz": 0.787}}}, "structure": {"cell": {"a": 9.02, "b": 2.951, "c": 11.254, "beta": 102.39}, "sites": [["Ag", "4i", 0.1199, 0, 0.4362], ["Ag", "4i", 0.3099, 0, 0.1092], ["Zn", "4i", 0.386, 0, 0.7799], ["Al", "2a", 0, 0, 0], ["Al", "4i", 0.3717, 0, 0.3459]], "relaxed_in": "r²SCAN", "starting_structure": "a calculated one from the Alexandria database"}, "ground_state": {"method": "r²SCAN", "program": "dft", "energy_above_hull_meV_per_atom": 38, "magnetic_order": "none"}, "notes_on_the_results": {"notes": ["By Löwdin's projections, Al1's p orbital along the axis of Vzz holds 1.03 electrons, and the two across it 0.90 each on average; Al2's p orbital along the axis of Vzz holds 0.81 electrons, and the two across it 1.00 each on average. These counts move charge from anions to cations, so they compare only between sites with like neighbours, and to about 0.03 electron. In our tests an imbalance of under 0.2 electron followed the gradient poorly.", "At Ag1, Ag2 and Zn, a coarser mesh of k-points may change the gradient by up to a quarter, or by 0.04 × 10²¹ V/m² where it is small."]}, "run_times": {"this_property": ["r²SCAN single point with electric field gradients, 2 runs (9 atoms): 26 s (1,200 k-points) and 30 s (3,200 k-points) on 16 vCPUs (AMD EPYC).", "r²SCAN single point (9 atoms, 768 k-points): 19 s on 16 vCPUs (AMD EPYC).", "Together these used 20 vCPU-minutes."]}}